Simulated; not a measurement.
{"formula": "Ca2Cu3AgP4", "space_group": "P-4m2", "property": "orbital make-up of the electronic states", "method": {"name": "r²SCAN, with Löwdin's projections of the states", "program": "our DFT code", "known_error": "In our tests on 61 crystals, our DFT code and VASP agreed within 0.05 eV on a centre and 1 point on a share nine times in ten, but another choice of orbitals often changes a share by 10 to 60% of itself, and typically moves a centre by 0.1 eV, or by 0.3 for an early metal's d and 0.7 for a metal's p."}, "notes": ["Our DFT code projects the states on free atoms' orbitals, made orthogonal by Löwdin's method, and our own script averages over energy, so counts and shares are approximate.", "A shell's centre is the mean energy of the middle 80% of its filled states, over all its element's atoms, and its marks are the means around their 10% and 90% points. Its count includes its share of the bonds, so a formally empty shell has one too.", "Energies are from the Fermi level, and states are counted down to −12 eV, or −17 for P 3p. A shell may have gaps between its marks, so its centre is a mean and needn't be a level. Weight in a distant band can pull a mark far out, and the centre too.", "Densities of states are of both spins, and are converged to about 5%, except beside narrow peaks and in dips. Those at the Fermi level are averaged over about 0.1 eV, so beside a steep edge they take in its tail.", "The rest of the states lies in shells that aren't named, such as most elements' outer s, or in no orbital, as between the atoms. Most metals' empty p shells aren't projected on, so their neighbours' counts and shares take in part of that weight.", "The empty d shell of Ca is projected on for the shares, and not for the counts.", "The d shell of Ca is wide enough to take in part of the neighbours' states, so its weight at the Fermi level can be too high."], "values": {"filled_shells": {"Cu 3d": {"electrons_per_atom": 9.7, "centre_eV": -3.47, "lower_mark_eV": -5.0, "upper_mark_eV": -1.9}, "Ag 4d": {"electrons_per_atom": 9.8, "centre_eV": -5.3, "lower_mark_eV": -6.2, "upper_mark_eV": -3.0}, "P 3p": {"electrons_per_atom": 4.2, "centre_eV": -3.67, "lower_mark_eV": -6.5, "upper_mark_eV": -0.8}}, "states_at_the_fermi_level_per_eV_per_atom": 0.34, "mean_states_per_eV_per_atom_in_ranges_from_the_fermi_level": {"−1.5 to 0 eV": 0.44, "−0.3 to 0 eV": 0.32, "0 to 0.3 eV": 0.27, "0 to 1.5 eV": 0.15}, "shares_at_the_fermi_level_percent": {"P 3p": 59, "Cu 3d": 19, "Ca 3d": 9, "Ag 4d": 4, "the rest": 8}, "states_at_the_fermi_level_per_eV_per_atom_of_its_element": {"Ca 3d": 0.15, "Cu 3d": 0.21, "Ag 4d": 0.15, "P 3p": 0.5}}, "structure": {"cell": {"a": 4.078, "c": 9.974}, "sites": [["Ca", "2g", 0, 0.5, 0.254], ["Cu", "1a", 0, 0, 0], ["Cu", "2g", 0, 0.5, 0.6225], ["Ag", "1b", 0.5, 0.5, 0], ["P", "1c", 0.5, 0.5, 0.5], ["P", "1d", 0, 0, 0.5], ["P", "2g", 0, 0.5, 0.8515]], "relaxed_in": "r²SCAN", "starting_structure": "a calculated one from the Alexandria database"}, "ground_state": {"method": "r²SCAN", "program": "our DFT code", "energy_above_hull_meV_per_atom": 98, "magnetic_order": "none"}, "notes_on_the_results": {"notes": ["Within 1.5 eV of the Fermi level the density of states, per eV and atom and averaged over about 0.1 eV, is highest (0.67) at −1.45 eV. Within 1.5 eV of the Fermi level it is lowest (0.095) at +0.95 eV."]}, "run_times": {"this_property": ["Our DFT code, r²SCAN single point with density of states, 2 runs (10 atoms, 324 k-points, 1,792-point k-mesh for the density of states): 17 to 39 s each on 16 vCPUs.", "Of these, the runs added for the analysis of the shells (methods run: r²SCAN) used 4.5 vCPU-minutes.", "Of these, the runs added for the analysis of the Fermi level (methods run: r²SCAN) used 10 vCPU-minutes.", "A calculation may also rest on runs that weren't added for it."]}}